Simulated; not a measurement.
{"formula": "KMoO2(AsO4)", "space_group": "Pnma", "property": "Bader charges", "method": {"name": "r²SCAN, with Bader's analysis of the density", "program": "our DFT code", "known_error": "In our tests on over 100 crystals, our DFT code's and VASP's mean charges of an element differed by 0.01 e in the median, and by about 0.3 e at most, in perchlorates, where our DFT code's match a calculation with all the electrons."}, "notes": ["Sites are numbered by element in the order of the structure's list, and are given only where an element's atoms differ by 0.05 e or more.", "A Bader charge is not an oxidation state: in a salt it's usually smaller, and in an alloy it also counts how the atoms share the space.", "Our own script averages the atoms' charges, and gives any maximum of the density on a bond between two like atoms of a non-metal or metalloid to those atoms.", "The remaining notes are on the crystal's structure and ground state.", "In a wide-gap oxide of Ti, V, Nb, Ta, Mo or W, the gap in r²SCAN is typically 0 to 15% below the measured edge of absorption, by our tests."], "values": {"mean_charges_e": {"K": 0.89, "Mo": 2.83, "As": 2.85, "O": -1.1}, "charges_of_unlike_sites_e": {"O1": -0.88, "O2": -1.23, "O3": -0.87, "O4": -1.23, "O5": -1.18}, "mean_basin_volumes_Å3": {"K": 18.4, "Mo": 9.1, "As": 7.7, "O": 14.9}}, "structure": {"cell": {"a": 10.782, "b": 6.646, "c": 6.959}, "sites": [["K", "4a", 0, 0, 0], ["Mo", "4c", 0.1602, 0.25, 0.4542], ["As", "4c", 0.3459, 0.25, 0.0418], ["O", "4c", 0.0901, 0.25, 0.6749], ["O", "4c", 0.2062, 0.25, 0.1499], ["O", "4c", 0.3126, 0.25, 0.5161], ["O", "4c", 0.4715, 0.25, 0.1847], ["O", "8d", 0.1488, 0.5432, 0.3972]], "relaxed_in": "r²SCAN", "starting_structure": "a measured one from the Crystallography Open Database"}, "ground_state": {"method": "r²SCAN", "program": "our DFT code", "energy_above_hull_meV_per_atom": 0, "magnetic_order": "none"}, "run_times": {"this_property": ["Our DFT code, r²SCAN single point with Bader charges (36 atoms, 72 k-points): 20 s on 16 vCPUs (AMD EPYC)."]}}